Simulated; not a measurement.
{"formula": "In2(SO4)3·5H2O", "space_group": "P-1", "property": "effective masses", "method": {"name": "r²SCAN+rVV10 without spin–orbit coupling or phonons, as the bare bands' conductivity masses, averaged over each edge's carriers at 300 K", "program": "The DFT code and BoltzTraP2 26.3.1", "known_error": "We have no test on bands as narrow as its holes', whose masses depend strongly on the functional, and whose real carriers often hop as small polarons, while in our tests the electrons' masses of 12 semiconductors were 8% off HSE06's."}, "notes": ["A carrier's mass is the harmonic mean over directions.", "The distance to the next band is the least at one k-point, among the states within 0.1 eV of the edge.", "A density-of-states mass gives the effective density of states at 300 K, and can lie under the conductivity mass where a band isn't parabolic.", "Values are capped at 50 mₑ. A heavier mass is only rough, and the interpolation's noise can make it far too light.", "Coordinates of k are in the reciprocal axes of the conventional cell.", "The remaining notes are on the crystal's structure and ground state.", "The gap in r²SCAN+rVV10 is typically 20 to 30% too narrow, by our tests."], "values": {"electron_mass_mₑ": 0.64, "electron_masses_by_direction_mₑ": {"along b": 0.59, "at 8° from the normal to the ab plane": 0.63, "at 9° from the normal to the bc plane": 0.71}, "electron_mass_within_layers_mₑ": 0.67, "electron_density_of_states_mass_mₑ": 0.63, "effective_density_of_conduction_states_at_300_K_per_cm3": 1.2e+19, "conduction_bottom_at": "Γ", "distance_to_the_next_conduction_band_eV": 0.79, "hole_mass_mₑ": 20, "hole_masses_by_direction_mₑ": {"at 7° from b": 8.6, "at 7° from the normal to the bc plane": 32, "normal to the ab plane": "over 50"}, "hole_mass_within_layers_mₑ": 45, "hole_density_of_states_mass_mₑ": 15, "effective_density_of_valence_states_at_300_K_per_cm3": 1.5e+21, "valence_top_at": "near k = (−0.3, 0.21, 0.02)", "distance_to_the_next_valence_band_eV": 0.0}, "structure": {"cell": {"a": 5.62, "b": 10.728, "c": 11.366, "alpha": 88.53, "beta": 88.45, "gamma": 79.38}, "sites": [["In", "1a", 0, 0, 0], ["In", "1b", 0, 0, 0.5], ["In", "2i", 0.4106, 0.3869, 0.2575], ["H", "2i", 0.1247, 0.616, 0.1668], ["H", "2i", 0.1532, 0.6202, 0.3085], ["H", "2i", 0.2357, 0.6074, 0.9283], ["H", "2i", 0.3021, 0.5869, 0.5524], ["H", "2i", 0.3413, 0.9387, 0.1613], ["H", "2i", 0.3475, 0.8123, 0.0928], ["H", "2i", 0.3707, 0.4659, 0.8984], ["H", "2i", 0.3699, 0.4473, 0.6072], ["H", "2i", 0.4046, 0.9518, 0.3674], ["H", "2i", 0.4292, 0.8188, 0.4373], ["S", "2i", 0.1252, 0.2922, 0.4948], ["S", "2i", 0.2141, 0.2693, 0.0096], ["S", "2i", 0.3051, 0.912, 0.747], ["O", "2i", 0.0243, 0.6669, 0.0323], ["O", "2i", 0.1153, 0.6698, 0.4487], ["O", "2i", 0.1133, 0.9953, 0.6804], ["O", "2i", 0.1356, 0.3748, 0.3883], ["O", "2i", 0.1587, 0.1593, 0.4551], ["O", "2i", 0.2199, 0.5795, 0.2348], ["O", "2i", 0.2221, 0.2931, 0.1378], ["O", "2i", 0.2114, 0.8872, 0.8672], ["O", "2i", 0.2465, 0.1297, 0.9933], ["O", "2i", 0.2377, 0.8873, 0.1236], ["O", "2i", 0.3408, 0.9065, 0.4344], ["O", "2i", 0.3198, 0.3037, 0.5759], ["O", "2i", 0.3463, 0.5558, 0.8721], ["O", "2i", 0.3647, 0.7877, 0.6873], ["O", "2i", 0.4131, 0.3136, 0.9444], ["O", "2i", 0.399, 0.5349, 0.6126], ["O", "2i", 0.4811, 0.0289, 0.2473]], "relaxed_in": "r²SCAN+rVV10", "starting_structure": "a calculated one from the Materials Project"}, "ground_state": {"method": "r²SCAN+rVV10", "program": "dft", "energy_above_hull_meV_per_atom": 0, "magnetic_order": "none"}, "notes_on_the_results": {"notes": ["The valence band comes within 0.02 eV of its top at Γ too.", "Holes, whose edge lies at a point near k = (−0.3, 0.21, 0.02): 8.59 mₑ at 7° from b, 31.6 at 7° from the normal to the bc plane and 190 normal to the ab plane, with a harmonic mean of 19.5. Within the layers the mass runs from 25.4 mₑ at 2° from a to 180 at 2° from the normal to the ab plane, with a harmonic mean of 44.7, or 33.7 with the heavier counted as 50. Their band comes within 0.02 eV of that edge at Γ, where the gap counts as direct. Their density-of-states mass, with all bands and valleys, is 15.2 mₑ. At the edge's own wavevector, the next band lies 0.09 eV lower. Among the states within 0.1 eV of the edge, that vertical distance falls to zero."]}, "run_times": {"this_property": ["r²SCAN+rVV10 single point with band energies, 6 runs (64 atoms, 16 k-points): from 10 s (bands at 1 k-point) to 2.1 min (bands at 320 k-points) on 16 vCPUs (AMD EPYC), summing to 7.0 min.", "BoltzTraP2, band interpolation and Boltzmann transport (64 atoms, 17 bands, 568 irreducible k-points): 13 s on 4 vCPUs (AMD EPYC).", "Together these used 1.9 vCPU-hours."]}}